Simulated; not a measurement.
{"formula": "RbGdNiO3", "space_group": "Cmcm", "property": "Mössbauer parameters", "of": {"nucleus": "155Gd"}, "method": {"name": "r²SCAN", "program": "dft", "known_error": "In our tests its isomer shifts missed 17 measured ones by 0.02 mm/s on average, of a range of 0.7."}, "notes": ["The parameters are for atoms at rest. Velocities are for the γ ray of 86.5 keV. They are calculated without the U, on the structure and in the magnetic order that r²SCAN+U gave. The coupling is eQVzz, for the ground level's tabulated quadrupole moment Q of +1270 mb (Stone, IAEA, INDC(NDS)-0833, 2021).", "The isomer shift is against a source in SmPd₃, from the density at the nucleus by a straight line that is fitted to the measured shifts of 17 sites. Thirteen of those sites are in closely related silicides, and none is in an oxide. In our tests on three metals, Vzz was 0.4 to 1.6 times the measured one.", "Spin–orbit coupling is left out, which can move the gradients at and beside Gd. In our tests it moved some heavy elements' by next to nothing, and Bi's in Bi₂Se₃ by over half.", "The gradients are those of the magnetic state, whose order, uneven filling of the orbitals or slight distortion can give a site a gradient or an asymmetry that the structure's symmetry forbids.", "The remaining notes are on the crystal's structure and ground state.", "In our tests on oxides, the gap in r²SCAN with a U missed measured ones by 0.5 eV on average, and was about as often too wide as too narrow.", "r²SCAN+U can choose the wrong magnetic order, or give one to a crystal that really has none."], "caution": "The crystal's structure or ground state is in some doubt; see the notes after the results.", "values": {"sites": {"Gd": {"isomer_shift_mm_per_s": 0.49, "quadrupole_coupling_mm_per_s": 9.22, "Vzz_1e21_V_per_m2": 20.9, "asymmetry": 0.53, "Vzz_axis": "at 67° to its shortest bond (to O)"}}}, "structure": {"cell": {"a": 3.53, "b": 12.688, "c": 9.312}, "sites": [["Rb", "4c", 0, 0.2807, 0.25], ["Gd", "4a", 0, 0, 0], ["Ni", "4c", 0, 0.5564, 0.25], ["O", "4c", 0, 0.9712, 0.25], ["O", "8f", 0, 0.3907, 0.5575]], "relaxed_in": "r²SCAN+U (U = 2.4 eV on Ni)", "starting_structure": "a calculated one from the Open Quantum Materials Database"}, "ground_state": {"method": "r²SCAN+U", "program": "dft", "energy_above_hull_meV_per_atom": 146, "magnetic_order": "antiferromagnetic"}, "notes_on_the_results": {"notes": ["No hyperfine field is given, since in our tests at Eu and Gd its contact part was 3 to 8 times the whole measured field.", "The remaining notes are on the crystal's structure and ground state.", "In rougher runs, whose k-points may differ, another magnetic order lies only 1.1 meV per Gd or Ni atom above the one that is given, and has a gap in r²SCAN+U that is about 0.6 eV narrower.", "The electrons with a U may settle in several states, and this is the lowest that a search found in this cell."]}, "run_times": {"this_property": ["r²SCAN single point (24 atoms, 24 k-points, spin-polarised): 48 s on 4 vCPUs (AMD EPYC).", "r²SCAN single point (24 atoms, 100 k-points, spin-polarised): 38 s on 16 vCPUs (AMD EPYC).", "r²SCAN single point with electric field gradients (24 atoms, 100 k-points, spin-polarised): 72 s on 16 vCPUs (Intel Xeon).", "Together these used 33 vCPU-minutes."]}}